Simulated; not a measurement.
{"material": "amorphous SiO₂/largely crystalline HfO₂ with an oxide layer of Sm, at 3.6×10¹⁴ cations/cm²", "family": "thinner and thicker dipole layers between amorphous silica and largely crystalline hafnia", "design": {"dopant": "Sm", "codopant": null, "share": 50, "cations": 4}, "added_cations_1e14_per_cm2": {"Sm": 3.63}, "method": "Learned potentials made this structure. NEP89 quenched the two films, and PET-MAD relaxed them, and then, with every mass set to 25 u, melted the middle of the stack at 5000 K, held it at 3200 K for 4.5 ps, cooled it to 1400 K in 9 ps and then to 100 K, and relaxed it. r²SCAN in our DFT code at 500 eV (PAW, Γ point, dipole correction) then relaxed it for up to 12 steps, towards 0.12 eV/Å. Atoms tagged 0 stayed where the potentials put them, and those tagged 2 moved as one body. The undoped stacks' and crystalline oxides' values were calculated beforehand in our DFT code, with the same PAW files. A threshold shift is the vacuum step of a blank, which is the same stack with a layer of HfO₂, less this stack's. The learned potential is poor for open 4f shells, so it melted Y in place of Sm, and only the DFT relaxation tells the two apart. There Sm is trivalent, with its 4f electrons held in the core, so their levels are left out of the gap. The blank's layer has as many cations as this one. What HSE06 adds to the blank is taken from a blank with eight. No cell was tested for whether bonds still join the silica to the hafnia.", "check_against_measurements": "At this dose the method failed its check. With La, Al and Y, mean shifts from the blank were 0.165 V off, where predicting no shift gives 0.166, though the three came out in the measured order. From the stack with no layer, which wasn't the check's zero, they were 0.05 V off. The measured values were interpolated or scaled from other doses, and the other elements and quantities are unchecked at this one. No measured shift was compared for Sm.", "limits": "There is no silicon channel, gate metal or fixed charge, and the layer was put at the interface by hand. The potentials have no explicit long-range electrostatics. PET-MAD's energies favour large dipoles more than r²SCAN's do, so it probably exaggerates differences between layers. The slab's free faces can set its gap. The melt's height is fixed by an assumed volume for each oxide, which the added thickness mostly repeats.", "note": "This is one small glass. Its step scatters from glass to glass by 0.6 to 1.2 V, depending on the layer, so only the mean of many is a prediction. A state's shares are as our DFT code divides it among the atoms, and another division would give other shares.", "caution": "Some of these results are doubtful; see the notes after them.", "zero_of_the_shifts": "The blank only adds HfO₂ to HfO₂, which should shift nothing, yet its vacuum step lies 0.21 ± 0.05 V from that of the stack with no layer, for an unknown cause. So the zero of these shifts is unsure by about that much, and those from the blank were mostly more negative than the measured ones.", "threshold_shift_of_all_cells_V": {"mean": -0.344, "standard_error": 0.074, "cells": 128, "mean_from_the_stack_with_no_layer": -0.13}, "r2SCAN": {"vacuum_step_hafnia_less_silica_eV": -1.382, "slab_gap_eV": 4.239, "highest_filled_state_shares": {"O": 0.95, "Si": 0.01, "Hf": 0.04, "Sm": 0.0}, "lowest_empty_state_shares": {"O": 0.4, "Si": 0.0, "Hf": 0.58, "Sm": 0.02}, "threshold_shift_V": -0.233, "largest_force_left_eV_per_angstrom": 0.062, "dopants": {"Sm": {"effective_coordination_number": 5.32, "oxygen_bond_angstrom": 2.324, "share_of_its_oxygens_on_Si": 0.47, "share_of_its_oxygens_on_Hf": 0.65}}, "Si_O_Si_bridges": 41, "oxygens_on_one_Si": 14, "O_O_bonds": 0}, "structure_from_the_learned_potentials": {"cell_angstrom": [10.5, 10.5, 28.0], "elements": "O O Si O O O O Si O O O Si O O O Si O Si Si O O O O O O O Si O Si Si O O O Si O O Si O Si O Si O O O O Si O O Si O Si O O O O Si O O Si O O Si Si O O Si Si O Si Si O O O O Hf O O O O O O O O O Hf Hf O Hf Hf O O Hf O Hf O O O Hf O Hf Hf O O O O O O Hf Hf O O O Hf Hf O O Hf O Hf O O Hf O O O Hf O O O O Hf Hf O Hf O O O Hf O O O O Hf Hf O Sm O O O Sm Sm O Sm O", "tags": "1000100110000110010010110010011010101111100110011111001110000100111100112212111222122212111221121121212122212211121212112222122111122211211121211111111111", "positions_angstrom": [[6.376, 9.444, 9.913], [10.329, 9.98, 5.594], [3.38, 1.358, 6.298], [6.757, 5.049, 8.491], [0.804, 9.369, 10.059], [6.169, 8.656, 5.794], [4.841, 9.188, 7.977], [3.693, 9.201, 12.145], [7.678, 0.411, 14.157], [3.032, 5.545, 5.369], [8.821, 7.913, 5.67], [7.364, 7.682, 6.338], [7.902, 3.769, 6.522], [8.198, 7.66, 10.575], [3.188, 5.277, 11.886], [0.332, 0.782, 6.413], [10.494, 8.426, 7.703], [3.716, 2.302, 9.29], [10.331, 9.633, 8.792], [9.469, 2.91, 8.519], [10.302, 2.522, 10.959], [4.723, 3.605, 9.119], [0.23, 7.343, 11.853], [4.662, 1.049, 9.907], [10.488, 4.592, 6.814], [1.016, 7.548, 5.404], [0.433, 3.011, 9.565], [3.54, 8.05, 6.032], [9.413, 3.357, 6.958], [4.543, 6.191, 11.921], [0.101, 1.277, 13.37], [0.295, 0.471, 8.016], [2.084, 2.454, 9.722], [10.304, 8.426, 6.072], [5.21, 6.019, 10.438], [1.853, 0.997, 5.977], [0.692, 8.955, 11.611], [7.948, 7.176, 16.67], [2.531, 4.538, 13.202], [7.19, 4.253, 14.733], [2.849, 2.936, 18.146], [9.912, 2.078, 6.09], [6.963, 6.157, 6.034], [6.374, 3.796, 11.108], [0.816, 4.586, 9.28], [3.625, 4.202, 6.136], [1.872, 6.428, 7.535], [2.042, 9.284, 12.418], [7.648, 8.628, 9.351], [3.825, 9.297, 10.525], [5.841, 4.592, 9.821], [4.174, 7.684, 12.441], [3.558, 1.579, 7.904], [3.666, 2.724, 5.446], [2.067, 5.791, 14.192], [4.885, 9.947, 9.483], [1.161, 3.735, 12.831], [4.324, 0.111, 5.83], [2.386, 6.914, 6.051], [5.187, 4.408, 6.503], [7.48, 7.823, 7.937], [9.089, 7.824, 11.912], [4.714, 9.126, 6.375], [2.556, 3.998, 7.359], [9.657, 9.392, 12.12], [10.46, 2.676, 12.571], [8.746, 3.737, 14.651], [2.84, 6.796, 18.389], [6.7, 4.818, 6.88], [1.29, 4.928, 7.771], [8.531, 7.008, 13.169], [8.789, 9.768, 9.189], [6.344, 5.67, 22.566], [1.094, 8.424, 20.806], [6.09, 3.325, 16.777], [1.086, 5.697, 20.614], [1.476, 2.469, 17.347], [3.667, 3.595, 13.796], [6.272, 4.584, 18.952], [4.598, 8.426, 20.794], [4.597, 0.451, 20.609], [6.345, 0.42, 22.562], [9.725, 7.176, 18.54], [2.842, 5.672, 22.56], [9.847, 9.544, 21.103], [8.093, 1.707, 22.199], [4.205, 2.421, 17.395], [8.093, 6.956, 22.196], [1.069, 0.617, 18.446], [1.152, 4.936, 17.02], [8.048, 4.23, 17.191], [4.594, 1.709, 22.193], [4.593, 3.175, 20.804], [4.514, 0.581, 18.463], [4.777, 7.365, 16.804], [9.844, 8.109, 22.631], [6.324, 8.652, 15.042], [8.11, 0.688, 18.547], [6.342, 8.112, 22.618], [4.769, 5.996, 18.509], [4.594, 6.961, 22.188], [0.903, 7.435, 16.449], [6.342, 2.862, 22.627], [9.703, 4.924, 15.192], [1.09, 3.172, 20.803], [9.841, 5.667, 22.566], [8.1, 8.421, 20.806], [9.8, 8.656, 17.038], [9.839, 4.291, 21.096], [9.841, 2.86, 22.624], [2.799, 1.748, 19.237], [9.898, 4.636, 18.949], [8.03, 5.847, 18.443], [2.841, 4.292, 21.096], [9.927, 9.807, 18.941], [2.848, 8.111, 22.617], [5.787, 0.08, 14.698], [9.848, 0.419, 22.575], [10.116, 3.563, 17.191], [2.962, 4.347, 18.923], [2.842, 2.861, 22.623], [2.847, 9.544, 21.092], [8.1, 0.446, 20.618], [4.595, 5.696, 20.611], [9.724, 8.821, 14.939], [1.092, 1.708, 22.195], [2.849, 0.42, 22.56], [9.054, 3.368, 13.098], [9.216, 2.432, 15.576], [6.265, 9.851, 18.951], [9.524, 0.342, 14.779], [6.344, 4.293, 21.098], [8.091, 3.168, 20.803], [1.091, 6.958, 22.195], [9.708, 1.906, 18.392], [8.084, 9.934, 16.962], [8.092, 5.696, 20.614], [0.963, 6.16, 18.554], [4.773, 4.877, 16.741], [2.811, 9.896, 18.746], [1.09, 0.449, 20.614], [0.291, 10.479, 16.617], [6.351, 9.544, 21.092], [6.323, 8.586, 17.18], [6.432, 7.152, 18.744], [5.726, 3.47, 13.18], [4.516, 10.205, 13.119], [5.075, 10.259, 16.651], [6.569, 1.84, 18.104], [0.071, 6.774, 14.412], [2.93, 6.344, 16.146], [5.785, 2.107, 15.146], [6.928, 6.655, 14.614], [5.535, 5.706, 13.133]]}, "structure_after_r2SCAN": {"cell_angstrom": [10.5, 10.5, 28.0], "elements": "O O Si O O O O Si O O O Si O O O Si O Si Si O O O O O O O Si O Si Si O O O Si O O Si O Si O Si O O O O Si O O Si O Si O O O O Si O O Si O O Si Si O O Si Si O Si Si O O O O Hf O O O O O O O O O Hf Hf O Hf Hf O O Hf O Hf O O O Hf O Hf Hf O O O O O O Hf Hf O O O Hf Hf O O Hf O Hf O O Hf O O O Hf O O O O Hf Hf O Hf O O O Hf O O O O Hf Hf O Sm O O O Sm Sm O Sm O", "tags": "1000100110000110010010110010011010101111100110011111001110000100111100112212111222122212111221121121212122212211121212112222122111122211211121211111111111", "positions_angstrom": [[6.369, 9.455, 9.919], [10.329, 9.98, 5.594], [3.38, 1.358, 6.298], [6.757, 5.049, 8.491], [0.776, 9.346, 10.066], [6.169, 8.656, 5.794], [4.841, 9.188, 7.977], [3.628, 8.931, 12.041], [7.76, 0.058, 13.742], [3.032, 5.545, 5.369], [8.821, 7.913, 5.67], [7.364, 7.682, 6.338], [7.902, 3.769, 6.522], [8.136, 7.595, 10.512], [3.128, 4.95, 11.51], [0.332, 0.782, 6.413], [10.494, 8.426, 7.703], [3.716, 2.296, 9.291], [10.331, 9.633, 8.792], [9.469, 2.91, 8.519], [10.294, 2.105, 10.711], [4.723, 3.605, 9.119], [0.182, 7.15, 11.628], [4.6, 1.002, 9.946], [10.488, 4.592, 6.814], [1.016, 7.548, 5.404], [0.445, 2.927, 9.491], [3.54, 8.05, 6.032], [9.413, 3.357, 6.958], [4.412, 5.911, 11.812], [0.241, 0.919, 13.123], [0.295, 0.471, 8.016], [2.105, 2.443, 9.706], [10.304, 8.426, 6.072], [5.272, 5.926, 10.442], [1.853, 0.997, 5.977], [0.649, 8.767, 11.558], [8.239, 6.778, 16.369], [2.465, 4.12, 12.772], [7.243, 3.766, 14.509], [3.02, 2.527, 17.767], [9.912, 2.078, 6.09], [6.963, 6.157, 6.034], [6.54, 3.685, 10.967], [0.811, 4.527, 9.27], [3.625, 4.202, 6.136], [1.872, 6.428, 7.535], [2.006, 9.031, 12.371], [7.633, 8.63, 9.343], [3.807, 9.132, 10.444], [5.9, 4.535, 9.786], [4.012, 7.387, 12.354], [3.558, 1.579, 7.904], [3.666, 2.724, 5.446], [2.132, 5.359, 13.801], [4.865, 9.906, 9.489], [1.004, 3.489, 12.466], [4.324, 0.111, 5.83], [2.386, 6.914, 6.051], [5.187, 4.408, 6.503], [7.48, 7.823, 7.937], [9.048, 7.583, 11.833], [4.714, 9.126, 6.375], [2.556, 3.998, 7.359], [9.629, 9.157, 12.158], [10.44, 2.269, 12.306], [8.758, 3.164, 14.394], [3.126, 6.393, 17.944], [6.7, 4.818, 6.88], [1.29, 4.928, 7.771], [8.51, 6.61, 12.973], [8.787, 9.758, 9.193], [6.546, 5.245, 22.177], [1.296, 7.999, 20.416], [6.298, 2.925, 16.491], [1.288, 5.272, 20.225], [1.679, 2.05, 16.939], [3.522, 3.032, 13.25], [6.434, 4.144, 18.561], [4.8, 8.001, 20.404], [4.799, 0.026, 20.22], [6.547, -0.005, 22.172], [9.991, 6.748, 18.239], [3.044, 5.247, 22.171], [10.049, 9.119, 20.714], [8.294, 1.282, 21.809], [4.41, 2.039, 17.075], [8.295, 6.531, 21.806], [1.271, 0.21, 18.063], [1.34, 4.533, 16.564], [8.249, 3.835, 16.894], [4.796, 1.284, 21.803], [4.795, 2.75, 20.414], [4.707, 0.192, 18.116], [5.196, 6.901, 16.308], [10.046, 7.684, 22.241], [6.612, 8.338, 14.735], [8.341, 0.314, 18.183], [6.544, 7.687, 22.228], [5.021, 5.597, 18.12], [4.796, 6.536, 21.798], [1.115, 7.029, 16.166], [6.544, 2.436, 22.238], [9.838, 4.261, 14.894], [1.292, 2.747, 20.413], [10.043, 5.242, 22.177], [8.302, 7.996, 20.416], [10.051, 8.252, 16.731], [10.041, 3.866, 20.706], [10.043, 2.434, 22.234], [2.975, 1.348, 18.868], [10.151, 4.209, 18.547], [8.298, 5.471, 18.089], [3.043, 3.867, 20.706], [10.113, 9.404, 18.582], [3.049, 7.686, 22.228], [5.919, -0.31, 14.412], [10.049, -0.006, 22.186], [10.323, 3.142, 16.795], [3.076, 3.948, 18.53], [3.044, 2.436, 22.234], [3.049, 9.119, 20.703], [8.302, 0.02, 20.228], [4.797, 5.271, 20.221], [9.879, 8.379, 14.666], [1.294, 1.283, 21.806], [3.05, -0.005, 22.17], [8.987, 2.832, 12.83], [9.198, 1.871, 15.332], [6.495, 9.448, 18.592], [9.571, -0.14, 14.397], [6.546, 3.868, 20.708], [8.292, 2.743, 20.414], [1.293, 6.533, 21.805], [9.943, 1.493, 18.041], [8.317, 9.578, 16.576], [8.293, 5.27, 20.225], [1.236, 5.718, 18.136], [4.992, 4.476, 16.335], [3.03, 9.479, 18.391], [1.292, 0.024, 20.225], [0.554, 10.025, 16.281], [6.553, 9.119, 20.703], [6.61, 8.245, 16.86], [6.661, 6.753, 18.395], [5.688, 2.973, 12.893], [4.524, 9.896, 12.97], [5.252, 9.814, 16.354], [6.761, 1.414, 17.78], [0.094, 6.242, 14.17], [3.212, 5.994, 15.652], [5.879, 1.669, 14.887], [6.826, 6.171, 14.49], [5.239, 5.299, 13.093]]}, "notes_on_the_results": {"known_limit": "Where our DFT code holds a lanthanide's 4f shell in the core, it uses pslibrary's PAW files with an added f projector. That projector was set by agreement with VASP, so a repeat in VASP isn't wholly independent. "}, "run_times": ["melt and quench of 2 cells with the learned potential PET-MAD, 64 runs (154 atoms): 2,962 to 6,970 s each on 4 vCPUs (AMD EPYC).", "r²SCAN relaxation in our DFT code, 128 runs (154 atoms): 125 to 928 s each on 16 vCPUs (AMD EPYC, Intel Xeon).", "HSE06 single point in our DFT code, 4 runs (154 atoms): 391 to 704 s each on 16 vCPUs (AMD EPYC, Intel Xeon)."]}